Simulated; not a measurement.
{"formula": "Sn2IF3", "space_group": "C222_1", "property": "large polarons", "method": {"name": "r²SCAN, by Fröhlich's model and Feynman's solution of it, from the band masses, the Born charges and the vibrations at Γ", "program": "dft", "known_error": "In our tests on six simple semiconductors and halides, the electrons' coupling lay within 20% of the value that follows from measurements in five (listed by Devreese, arXiv:cond-mat/0004497) and was half of it in CuCl (whose measured phonon we took from memory), and holes, edges of d or f bands and compounds of Pb, Bi or Po weren't tested."}, "notes": ["Spin–orbit coupling is left out. Where an edge is made of the levels of Sn or I, other than s levels, it can change that carrier's mass severalfold, and the other values change with the mass.", "Masses are in electron masses, at the polar phonons' energy from each band edge, and α is the Fröhlich coupling. The model leaves out short-range forces, which can trap a carrier whatever its α.", "Here k is in the reciprocal vectors of the cell that is given.", "The remaining notes are on the crystal's structure and ground state.", "The gap of a halide in r²SCAN is typically 25 to 35% too narrow, by our tests.", "With spin–orbit coupling a gap in r²SCAN is usually too narrow, so it needn't be nearer the real one than the gap without."], "values": {"electron_frohlich_coupling": 3.14, "electron_polaron_binding_meV": 86, "electron_polaron_mass_m_e": 0.97, "hole_frohlich_coupling": 3.96, "hole_polaron_binding_meV": 109, "hole_polaron_mass_m_e": 2.1, "mean_longitudinal_polar_phonon_meV": 26}, "structure": {"cell": {"a": 4.418, "b": 14.121, "c": 9.008}, "sites": [["Sn", "8c", 0.0528, 0.141, 0.0382], ["I", "4b", 0, 0.4989, 0.25], ["F", "4b", 0, 0.2068, 0.25], ["F", "8c", -0.0079, 0.2884, 0.9591]], "relaxed_in": "r²SCAN", "starting_structure": "a calculated one from the Materials Project"}, "ground_state": {"method": "r²SCAN", "program": "dft", "energy_above_hull_meV_per_atom": 0, "magnetic_order": "none"}, "notes_on_the_results": {"notes": ["ε∞ is 4.48 and ε₀ is 26.7, and 1/ε∞ − 1/ε₀, as a mean over directions, is 0.184. The longitudinal polar modes that screen most lie between 10 and 53 meV. One mean stands for them only roughly.", "Electrons, at Γ: the conductivity mass is 0.45, and α uses ⟨√m⟩² = 0.49. Summed over the polar modes, α is 3.14, and with a mean phonon of 26 meV the length √(ħ/2mω) is 17.2 Å. The polaron is bound by 85.9 meV, and its mass is 0.97. With the band's anisotropy, the coupling is taken to add to the polaron's mass as α = 3.49 would in a round band. By direction and band, the masses run from about 0.33 to 1.3 or more, so one mass stands for them only roughly. Another valley at a point near k = (0.5, 0, 0), 0.10 eV further from the gap, is left out.", "Holes, at the zone-boundary point k = (0, 1, 0): the conductivity mass is 0.73, and α uses ⟨√m⟩² = 0.78. Summed over the polar modes, α is 3.96, and with a mean phonon of 26 meV the length √(ħ/2mω) is 13.7 Å. The polaron is bound by 109 meV, and its mass is 2.1. With the band's anisotropy, the coupling is taken to add to the polaron's mass as α = 4.37 would in a round band. By direction and band, the masses run from about 0.44 to 1.6 or more, so one mass stands for them only roughly."]}, "run_times": {"this_property": ["r²SCAN DFPT Γ-point phonons, permittivity and Born charges with their ground state (12 atoms, 45 k-points, further k-points of its own for the field's response): 42 s on 16 vCPUs (AMD EPYC).", "r²SCAN DFPT Γ-point phonons with their ground state (12 atoms, 144 k-points): 59 s on 16 vCPUs (AMD EPYC).", "r²SCAN single point with band energies, 6 runs (12 atoms, 45 k-points): from 10 s (bands at 6 k-points) to 29 s (bands at 56 k-points) on 4 vCPUs (AMD EPYC), summing to 1.9 min.", "Together these used 35 vCPU-minutes."]}}